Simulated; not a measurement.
{"formula": "Nb3Fe8Zn", "space_group": "R3m", "property": "Bader charges", "method": {"name": "r²SCAN, with Bader's analysis of the density", "program": "our DFT code", "known_error": "In our tests on over 100 crystals, our DFT code's and VASP's mean charges of an element differed by 0.01 e in the median, and by about 0.3 e at most, in perchlorates, where our DFT code's match a calculation with all the electrons."}, "notes": ["Sites are numbered by element in the order of the structure's list, and are given only where an element's atoms differ by 0.05 e or more.", "A Bader charge is not an oxidation state: in a salt it's usually smaller, and in an alloy it also counts how the atoms share the space.", "Our own script averages the atoms' charges, and gives any maximum of the density on a bond between two like atoms of a non-metal or metalloid to those atoms.", "Electrons between the atoms, as in an electride, count as an atom's unless the density has a maximum there.", "The remaining notes are on the crystal's structure and ground state.", "r²SCAN puts the magnetic metals Cr, Fe and Co too low in energy beside many of their compounds, so one that has been made can seem unstable, most of all where that element is among its competing phases.", "r²SCAN can give a metal moments that are too large, or that the real one lacks, and can choose the wrong order."], "structure": {"cell": {"a": 4.826, "c": 23.717}, "sites": [["Nb", "3a", 0, 0, 0], ["Nb", "3a", 0, 0, 0.127], ["Nb", "3a", 0, 0, 0.5056], ["Fe", "3a", 0, 0, 0.3146], ["Fe", "3a", 0, 0, 0.8145], ["Fe", "9b", 0.1666, 0.8334, 0.3976], ["Fe", "9b", 0.1675, 0.8325, 0.8984], ["Zn", "3a", 0, 0, 0.6282]], "relaxed_in": "r²SCAN", "starting_structure": "a calculated one from the Alexandria database"}, "values": {"mean_charges_e": {"Nb": 0.93, "Fe": -0.35, "Zn": 0.02}, "charges_of_unlike_sites_e": {"Nb1": 0.97, "Nb2": 0.89, "Nb3": 0.92, "Fe1": -0.29, "Fe2": -0.4, "Fe3": -0.37, "Fe4": -0.33}, "mean_basin_volumes_Å3": {"Nb": 14.8, "Fe": 12.7, "Zn": 13.4}}, "ground_state": {"method": "r²SCAN", "program": "our DFT code", "energy_above_hull_meV_per_atom": 39, "magnetic_order": "ferrimagnetic"}, "run_times": {"this_property": ["Our DFT code, r²SCAN single point with Bader charges (12 atoms, 500 k-points, spin-polarised): 57 s on 16 vCPUs (AMD EPYC)."]}}